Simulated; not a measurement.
{"material": "amorphous SiO₂/largely crystalline HfO₂ with an oxide layer of 50% Dy and 50% Po", "family": "dipole layers between amorphous silica and largely crystalline hafnia", "design": {"dopant": "Dy", "codopant": "Po", "share": 50}, "added_cations_1e14_per_cm2": {"Dy": 3.63, "Po": 3.63}, "method": "Learned potentials made this structure. NEP89 quenched the two films, and PET-MAD relaxed them, and then, with every mass set to 25 u, melted the middle of the stack at 5000 K, held it at 3200 K for 4.5 ps, cooled it to 1400 K in 9 ps and then to 100 K, and relaxed it. r²SCAN in our DFT code at 500 eV (PAW, Γ point, dipole correction) then relaxed it for up to 12 steps, towards 0.12 eV/Å. Atoms tagged 0 stayed where the potentials put them, and those tagged 2 moved as one body. The undoped stacks' and crystalline oxides' values were calculated beforehand in our DFT code, with the same PAW files. A threshold shift is the vacuum step of a blank, which is the same stack with a layer of HfO₂, less this stack's. The learned potential is poor for open 4f shells, so it melted Y in place of Dy, and only the DFT relaxation tells the two apart. There Dy is trivalent, with its 4f electrons held in the core, so their levels are left out of the gap.", "check_against_measurements": "This method missed its check: for six elements, differences between mean shifts were 0.32 V off, where 0.25 was allowed and predicting no change gives 0.44. That supports a large change's direction, and not its size. The other quantities are unchecked. Measured with Dy alone, in other stacks: about −0.25 V from a 1 nm cap, of which an unknown share reached the interface (Van Elshocht et al., Journal of Vacuum Science and Technology B 27, 209, 2009). No measured shift was compared for Po.", "limits": "There is no silicon channel, gate metal or fixed charge, and the layer was put at the interface by hand. The potentials have no explicit long-range electrostatics. PET-MAD's energies favour large dipoles more than r²SCAN's do, so it probably exaggerates differences between layers. The slab's free faces can set its gap. The melt's height is fixed by an assumed volume for each oxide, which the added thickness mostly repeats.", "note": "This is one small glass. Its step scatters from glass to glass by 0.6 to 1.2 V, depending on the layer, so only the mean of many is a prediction. A state's shares are as our DFT code divides it among the atoms, and another division would give other shares.", "caution": "Some of these results are doubtful; see the notes after them.", "zero_of_the_shifts": "The blank only adds HfO₂ to HfO₂, which should shift nothing, yet its vacuum step lies 0.26 ± 0.05 V from that of the stack with no layer, for an unknown cause. So the zero of these shifts is unsure by about that much, and those from the blank were mostly more negative than the measured ones.", "threshold_shift_of_all_cells_V": {"mean": -0.681, "standard_error": 0.073, "cells": 126, "mean_from_the_stack_with_no_layer": -0.402}, "r2SCAN": {"vacuum_step_hafnia_less_silica_eV": 0.056, "slab_gap_eV": 2.969, "highest_filled_state_shares": {"O": 0.96, "Si": 0.0, "Hf": 0.03, "Dy": 0.01, "Po": 0.0}, "lowest_empty_state_shares": {"O": 0.49, "Si": 0.02, "Hf": 0.01, "Dy": 0.01, "Po": 0.47}, "threshold_shift_V": -0.603, "largest_force_left_eV_per_angstrom": 0.291, "dopants": {"Dy": {"effective_coordination_number": 5.04, "oxygen_bond_angstrom": 2.257, "share_of_its_oxygens_on_Si": 0.32, "share_of_its_oxygens_on_Hf": 0.63}, "Po": {"effective_coordination_number": 3.89, "oxygen_bond_angstrom": 2.095, "share_of_its_oxygens_on_Si": 0.43, "share_of_its_oxygens_on_Hf": 0.36}}, "Si_O_Si_bridges": 41, "oxygens_on_one_Si": 14, "O_O_bonds": 0}, "structure_from_the_learned_potentials": {"cell_angstrom": [10.5, 10.5, 30.0], "elements": "O O Si Si O O O O O Si O O O Si Si Si O O Si O Si O O Si O Si O Si O O O O O O O Si Si O Si O Si Si Si O O O Si Si O Si O O O O Si O O Si O O O O O O Si O O O O O Si O Hf O O O O Hf Hf Hf O O O O O Hf O Hf O Hf O O O O Hf Hf O O Hf O O O Hf Hf Hf O O O O Hf O O Hf O O Hf Hf O O O O O O O O Hf O Hf O O O O Hf O O O Hf Hf O Hf O O Hf O Dy Po O Po O O O O O Dy O O O O Dy O O Dy Po O O Po", "tags": "0101110001010011111010110011101101100000001000010100000110111011010100112212122211112121211122221212111212221122211211221221111211121221222112121111111111111111111111", "positions_angstrom": [[4.548, 9.423, 6.53], [3.347, 1.174, 10.672], [1.286, 8.733, 9.139], [2.394, 1.996, 9.602], [6.508, 5.543, 15.007], [4.352, 0.393, 14.525], [8.358, 1.677, 8.7], [8.595, 7.397, 7.994], [8.01, 4.345, 7.806], [4.765, 6.983, 10.391], [7.079, 8.586, 6.041], [1.041, 7.495, 12.477], [4.397, 6.359, 8.917], [4.321, 5.8, 7.421], [7.387, 8.422, 11.251], [3.734, 4.137, 13.976], [8.958, 5.981, 10.28], [7.525, 4.21, 11.594], [1.133, 3.293, 12.089], [0.946, 1.65, 8.682], [9.369, 7.278, 9.416], [2.76, 8.645, 8.452], [6.045, 1.068, 9.966], [7.294, 9.368, 16.469], [8.089, 6.135, 5.814], [7.242, 4.876, 6.461], [7.36, 10.015, 11.678], [4.896, 1.708, 10.882], [3.698, 5.69, 14.411], [6.336, 0.711, 5.558], [3.416, 7.562, 11.078], [1.782, 3.172, 10.564], [6.229, 2.314, 7.598], [5.366, 5.803, 11.325], [3.991, 6.932, 20.71], [0.662, 1.818, 7.072], [0.393, 9.435, 6.464], [3.767, 2.085, 8.532], [6.037, 2.273, 6.0], [2.039, 2.406, 6.496], [8.977, 3.139, 8.269], [6.831, 1.205, 8.598], [2.185, 8.38, 11.829], [0.237, 0.528, 6.166], [6.647, 10.227, 7.977], [4.456, 2.57, 5.859], [3.451, 2.866, 7.115], [3.011, 9.924, 14.411], [1.895, 8.942, 6.023], [9.041, 4.53, 10.958], [9.952, 2.892, 6.987], [6.951, 3.549, 5.489], [3.434, 4.455, 7.397], [9.718, 8.455, 5.871], [8.378, 7.651, 6.406], [5.284, 1.402, 12.402], [9.857, 9.885, 12.992], [3.227, 8.516, 6.878], [2.359, 3.725, 13.106], [10.297, 4.346, 12.022], [2.922, 9.371, 12.885], [3.613, 6.975, 6.55], [5.118, 3.31, 10.644], [8.738, 8.51, 10.28], [6.135, 9.835, 6.48], [6.004, 8.069, 10.416], [0.512, 7.299, 9.316], [0.587, 1.752, 18.999], [0.296, 9.447, 8.078], [5.799, 5.492, 6.855], [5.841, 4.318, 11.69], [1.502, 9.348, 10.614], [1.488, 0.131, 22.982], [5.322, 8.885, 22.502], [6.366, 1.852, 15.272], [0.119, 0.134, 24.454], [1.178, 7.202, 20.77], [9.324, 1.88, 24.082], [1.487, 7.131, 22.98], [9.324, 8.879, 24.084], [7.893, 1.851, 18.952], [9.601, 5.931, 15.103], [7.563, 4.054, 16.678], [0.614, 9.372, 18.583], [5.368, 7.134, 24.46], [10.399, 9.076, 20.438], [8.179, 0.13, 24.51], [5.445, 5.438, 20.354], [2.599, 1.881, 22.698], [7.711, 7.232, 19.017], [6.726, 5.524, 18.779], [5.627, 2.395, 17.751], [0.12, 7.133, 24.455], [8.179, 3.631, 24.509], [4.072, 8.879, 24.086], [6.736, 7.131, 22.987], [3.274, 0.286, 17.269], [0.072, 5.386, 22.497], [4.095, 8.744, 17.387], [7.847, 1.881, 22.698], [8.178, 8.484, 17.52], [5.745, 8.178, 18.692], [7.705, 2.025, 16.964], [1.487, 3.631, 22.981], [5.034, 8.761, 20.443], [8.179, 7.13, 24.511], [5.368, 0.132, 24.459], [7.848, 5.382, 22.697], [7.065, 8.548, 15.082], [5.664, 1.852, 19.901], [7.85, 8.88, 22.698], [5.368, 3.632, 24.461], [4.071, 5.38, 24.087], [1.456, 10.441, 20.915], [9.288, 3.837, 20.607], [4.072, 1.879, 24.087], [2.182, 0.522, 19.119], [6.539, 7.159, 20.866], [0.073, 8.885, 22.498], [5.321, 5.385, 22.503], [4.12, 5.033, 18.895], [0.119, 3.632, 24.453], [2.927, 3.632, 24.509], [5.821, 10.031, 16.872], [9.132, 0.033, 20.687], [9.548, 1.905, 20.173], [6.174, 3.583, 20.809], [6.737, 0.13, 22.987], [6.098, 0.058, 20.698], [3.902, 3.274, 15.393], [5.147, 3.964, 13.118], [2.927, 0.13, 24.509], [4.509, 1.5, 16.232], [0.072, 1.886, 22.496], [2.601, 8.881, 22.694], [3.49, 9.294, 19.326], [9.324, 5.38, 24.083], [6.736, 3.631, 22.987], [5.321, 1.886, 22.503], [10.132, 5.577, 20.293], [3.738, 1.649, 19.738], [2.926, 7.13, 24.508], [2.565, 6.338, 19.421], [2.599, 5.381, 22.696], [10.228, 0.508, 14.914], [8.416, 4.346, 14.833], [1.329, 4.836, 19.669], [6.493, 0.429, 13.67], [3.45, 8.676, 15.376], [9.525, 6.271, 18.43], [9.505, 3.546, 9.746], [0.439, 1.882, 12.54], [9.332, 2.524, 15.751], [5.479, 4.843, 17.039], [5.037, 7.021, 16.516], [7.71, 7.5, 12.513], [2.405, 7.354, 17.732], [9.063, 7.492, 20.51], [0.15, 7.773, 17.153], [10.29, 8.808, 15.359], [8.228, 1.593, 13.117], [9.703, 7.684, 13.611], [9.308, 0.686, 11.614], [8.271, 0.171, 16.197], [1.819, 0.355, 14.884], [5.324, 7.129, 14.507]]}, "structure_after_r2SCAN": {"cell_angstrom": [10.5, 10.5, 30.0], "elements": "O O Si Si O O O O O Si O O O Si Si Si O O Si O Si O O Si O Si O Si O O O O O O O Si Si O Si O Si Si Si O O O Si Si O Si O O O O Si O O Si O O O O O O Si O O O O O Si O Hf O O O O Hf Hf Hf O O O O O Hf O Hf O Hf O O O O Hf Hf O O Hf O O O Hf Hf Hf O O O O Hf O O Hf O O Hf Hf O O O O O O O O Hf O Hf O O O O Hf O O O Hf Hf O Hf O O Hf O Dy Po O Po O O O O O Dy O O O O Dy O O Dy Po O O Po", "tags": "0101110001010011111010110011101101100000001000010100000110111011010100112212122211112121211122221212111212221122211211221221111211121221222112121111111111111111111111", "positions_angstrom": [[4.548, 9.423, 6.53], [3.34, 1.218, 10.68], [1.286, 8.733, 9.139], [2.397, 2.023, 9.598], [6.51, 5.599, 14.92], [4.371, 0.44, 14.498], [8.358, 1.677, 8.7], [8.595, 7.397, 7.994], [8.01, 4.345, 7.806], [4.803, 7.001, 10.373], [7.079, 8.586, 6.041], [1.149, 7.534, 12.485], [4.397, 6.359, 8.917], [4.321, 5.8, 7.421], [7.425, 8.447, 11.254], [3.704, 4.152, 13.949], [8.937, 5.989, 10.249], [7.52, 4.226, 11.592], [1.13, 3.335, 12.03], [0.946, 1.65, 8.682], [9.371, 7.292, 9.415], [2.76, 8.645, 8.452], [6.035, 1.076, 9.958], [7.202, 9.456, 16.392], [8.089, 6.135, 5.814], [7.242, 4.876, 6.461], [7.37, 10.024, 11.694], [4.897, 1.74, 10.878], [3.667, 5.709, 14.366], [6.336, 0.711, 5.558], [3.459, 7.604, 11.034], [1.796, 3.24, 10.507], [6.229, 2.314, 7.598], [5.376, 5.828, 11.326], [3.895, 6.937, 20.601], [0.662, 1.818, 7.072], [0.393, 9.435, 6.464], [3.767, 2.085, 8.532], [6.037, 2.273, 6.0], [2.039, 2.406, 6.496], [8.977, 3.139, 8.269], [6.831, 1.205, 8.598], [2.252, 8.436, 11.795], [0.237, 0.528, 6.166], [6.647, 10.227, 7.977], [4.456, 2.57, 5.859], [3.451, 2.866, 7.115], [3.038, 9.978, 14.321], [1.895, 8.942, 6.023], [9.026, 4.551, 10.95], [9.952, 2.892, 6.987], [6.951, 3.549, 5.489], [3.434, 4.455, 7.397], [9.718, 8.455, 5.871], [8.378, 7.651, 6.406], [5.31, 1.456, 12.382], [9.884, 9.918, 12.937], [3.227, 8.516, 6.878], [2.334, 3.752, 13.066], [10.298, 4.397, 11.993], [3.036, 9.452, 12.779], [3.613, 6.975, 6.55], [5.135, 3.34, 10.603], [8.77, 8.541, 10.262], [6.135, 9.835, 6.48], [6.058, 8.062, 10.392], [0.512, 7.299, 9.316], [0.494, 1.75, 18.881], [0.296, 9.447, 8.078], [5.799, 5.492, 6.855], [5.833, 4.335, 11.68], [1.508, 9.371, 10.595], [1.402, 0.138, 22.857], [5.237, 8.892, 22.378], [6.349, 1.954, 15.23], [0.034, 0.142, 24.33], [1.096, 7.21, 20.634], [9.239, 1.888, 23.958], [1.401, 7.138, 22.856], [9.239, 8.886, 23.96], [7.831, 1.86, 18.908], [9.616, 6.023, 15.128], [7.563, 4.13, 16.658], [0.514, 9.342, 18.452], [5.282, 7.141, 24.336], [10.31, 9.067, 20.322], [8.094, 0.138, 24.386], [5.351, 5.46, 20.241], [2.514, 1.888, 22.574], [7.619, 7.265, 18.911], [6.632, 5.567, 18.665], [5.603, 2.479, 17.681], [0.034, 7.141, 24.331], [8.094, 3.638, 24.385], [3.986, 8.886, 23.961], [6.65, 7.138, 22.862], [3.178, 0.285, 17.145], [-0.013, 5.394, 22.373], [3.998, 8.748, 17.298], [7.762, 1.888, 22.574], [8.059, 8.507, 17.388], [5.634, 8.22, 18.574], [7.687, 2.094, 16.937], [1.402, 3.638, 22.857], [4.926, 8.77, 20.343], [8.093, 7.137, 24.387], [5.282, 0.14, 24.335], [7.763, 5.389, 22.573], [6.877, 8.724, 14.967], [5.604, 1.86, 19.836], [7.764, 8.887, 22.574], [5.282, 3.64, 24.336], [3.986, 5.387, 23.962], [1.362, 10.46, 20.786], [9.231, 3.842, 20.49], [3.987, 1.887, 23.963], [2.092, 0.526, 19.008], [6.436, 7.189, 20.733], [-0.013, 8.892, 22.374], [5.236, 5.393, 22.379], [4.045, 5.08, 18.755], [0.034, 3.639, 24.329], [2.841, 3.639, 24.385], [5.756, 10.156, 16.835], [9.035, 0.014, 20.558], [9.515, 1.894, 20.138], [6.085, 3.612, 20.691], [6.651, 0.137, 22.863], [6.008, 0.053, 20.578], [3.866, 3.285, 15.35], [5.116, 3.975, 13.089], [2.842, 0.138, 24.385], [4.481, 1.516, 16.239], [-0.013, 1.893, 22.372], [2.515, 8.888, 22.57], [3.364, 9.276, 19.216], [9.238, 5.388, 23.959], [6.65, 3.638, 22.862], [5.235, 1.893, 22.378], [10.052, 5.587, 20.172], [3.683, 1.633, 19.576], [2.841, 7.138, 24.384], [2.485, 6.371, 19.285], [2.514, 5.388, 22.572], [10.21, 0.552, 14.87], [8.438, 4.428, 14.864], [1.243, 4.878, 19.489], [6.495, 0.518, 13.714], [3.442, 8.699, 15.252], [9.401, 6.289, 18.312], [9.488, 3.549, 9.75], [0.436, 1.912, 12.413], [9.326, 2.595, 15.719], [5.428, 4.862, 16.948], [4.997, 7.049, 16.426], [7.781, 7.506, 12.49], [2.334, 7.37, 17.568], [8.968, 7.489, 20.411], [0.077, 7.722, 17.038], [10.22, 8.883, 15.298], [8.29, 1.623, 13.107], [9.783, 7.714, 13.563], [9.29, 0.713, 11.609], [8.198, 0.242, 16.103], [1.797, 0.372, 14.725], [5.267, 7.139, 14.456]]}, "notes_on_the_results": {"known_limit": "Where our DFT code holds a lanthanide's 4f shell in the core, it uses pslibrary's PAW files with an added f projector. That projector was set by agreement with VASP, so a repeat in VASP isn't wholly independent. "}, "run_times": ["melt and quench of 2 cells with the learned potential PET-MAD, 64 runs (166 atoms): 2,064 to 7,037 s each on 4 vCPUs (AMD EPYC, Intel Xeon).", "r²SCAN relaxation in our DFT code, 128 runs (166 atoms): 518 to 2,985 s each on 16 vCPUs (AMD EPYC, Intel Xeon).", "HSE06 single point in our DFT code, 4 runs (166 atoms): 875 to 1,582 s each on 16 vCPUs (AMD EPYC, Intel Xeon)."]}